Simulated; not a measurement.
{"formula": "InGeO3", "space_group": "P-31m", "property": "point defect", "of": {"defect": "F on O's site"}, "method": {"name": "r²SCAN supercell at one k-point, searched from several starting structures in PBEsol, corrected for its size, and set against HSE06's band edges", "program": "VASP 6.6.1, with our DFT code for the band edges and the permittivity, and pydefect 0.10.1 for the correction"}, "notes": ["Charges from +1 to −1 were calculated, in a supercell of 80 atoms whose images lie 10.6 Å apart. There, at one mean-value k-point, away from Γ, VASP relaxed eleven defect structures with PBEsol, and then, with r²SCAN, the best at each charge that the defect held. A relaxation stops, often at its first step in the second functional, once it is predicted to gain under 4 meV more in the first or 8 meV in the second, and that gain is counted. One that runs out of steps may have up to 50 meV left. The size correction (after Kumagai and Oba) uses a static permittivity of 7.9 to 10.6 by axis.", "The remaining notes are on the crystal's structure and ground state.", "The gap of an oxide of Zn, Cd, In or tetravalent Sn in r²SCAN is often half the real one."], "caution": "Some of these results are doubtful; see the notes after them.", "structure": {"cell": {"a": 5.316, "c": 5.959}, "sites": [["In", "2c", "1/3", "2/3", 0], ["Ge", "2e", 0, 0, 0.2967], ["O", "6k", 0.317, 0, 0.1973]], "relaxed_in": "r²SCAN", "starting_structure": "a calculated one from the Alexandria database"}, "values": {"host_band_gap_eV": 2.74, "stable_charges": [1, 0], "further_charges_may_be_stable": true, "transition_levels": [{"charges": "+1/0", "above_valence_band_eV": null, "below_conduction_band_eV": null}], "formation_energy_with_fermi_level_at_valence_band_top_eV": {"+1": -1.36, "0": null, "-1": 4.48}, "formation_energy_with_fermi_level_in_mid_gap_eV": 0.01, "growth_for_these_energies": {"favours_the_defect": "most", "chemical_potentials_from_elements_at_0_K_eV": {"F": -3.66, "O": -2.75}, "in_equilibrium_with": ["the phases into which the crystal would decompose, in its place", "elemental Ge", "solid In₂O₃ from the Materials Project", "solid In₂Ge₂O₇ from the Materials Project", "solid InOF from the Materials Project"]}, "unpaired_electrons": {"+1": 0, "0": 1}}, "ground_state": {"method": "r²SCAN", "program": "our DFT code", "energy_above_hull_meV_per_atom": 82, "magnetic_order": "none"}, "notes_on_the_results": {"notes": ["Aligned by the mean electrostatic potential, HSE06's valence-band top lies 0.55 eV below r²SCAN's, and its conduction-band bottom 0.25 eV above r²SCAN's, whose gap is 1.94 eV with the supercell's settings. Unless it is said below, a deep level stays put while those edges move, so its depth changes by that edge's shift.", "It isn't known whether the defect can turn negative.", "At a charge of +1, it has 1 Ge at 1.93 Å, where O had 1 Ge at 1.79 Å and 2 In at 2.16 Å (of which 2 In are now 2.37 Å away). At a charge of 0 the defect has the localised electron. 34% of its orbital is on one Ge, with 12% on another Ge, 20% in all on two O and 8% on one F nearby. The first Ge's 2 bonds to O, of 1.76 Å, lengthen by 0.07 Å, its bond to F, of 1.93 Å, lengthens by 0.44 Å, and its bond to Ge, of 2.40 Å, lengthens by 0.04 Å.", "At a charge of −1 it or the atoms near it can rearrange, but the best such structure that was found misses being stable by 0.57 eV where it comes nearest: it has 2 In at 2.20 Å, 2 O at 2.52 Å and 2 Ge at 2.62 to 2.67 Å, where O had 1 Ge at 1.79 Å and 2 In at 2.16 Å, and lies 1.1 Å off the site.", "These energies put the crystal 82 meV per atom above its competing phases of other formulas, so it is taken as level with them, which narrows the chemical potentials' range or fixes them.", "The following capture's numbers are only for information, and aren't settled, since the energy of one of its two charges isn't. At a charge of 0 the defect can capture a hole from the valence-band top, which frees 2.53 eV. The atoms then move, by 3.9 amu^½ Å in mass-weighted distance, and give 1.46 eV to phonons, so the emission peaks at 1.07 eV. Of that relaxation, 0.22 eV is the correction for the cell's size, mostly for the ions' polarisation beyond it. The motion and its forces are only those within the cell. By the forces that set off that motion, the phonons' mean energy is 49 meV, and so the Huang–Rhys factor is 30. That makes the band 0.63 eV wide at half its height in the cold, and 0.73 eV at 300 K. The two states' parabolas cross 0.20 eV up, which is the classical barrier to capture without light. Any error in HSE06's gap passes into these energies.", "At a charge of −1 the extra electrons spread widely from each of the search's usual starting structures that settled in PBEsol, whose conduction band lies too low. So four distorted starting structures were relaxed again at a k-point where that band lies 0.94 eV higher. The lowest structure that kept those electrons localised was relaxed in r²SCAN at the usual k-point, and kept them there too.", "At a charge of 0 the electron is loosely trapped. In our tests such ones came out up to 1.1 eV deeper than in HSE06, so that charge's energy and levels aren't settled.", "These numbers aren't settled, and are only for information. With the Fermi level at the valence-band top, the formation energy came out at 1.18 eV at a charge of 0. A localised carrier's energy is from an orbital of the distorted cell without it, and moves with its band edge from r²SCAN to HSE06. Counted from the valence-band top, the runs put the level (+1/0) at 2.53 eV.", "F₂ and O₂ are taken as no richer than at 1000 K and 1 bar, and all else is at 0 K. With the Fermi level less than 1.36 eV above the valence-band top its energy is below zero, so it would form until it had pushed the Fermi level back. No growth is in equilibrium with so unstable a crystal. Its own atoms' chemical potentials are on average 0.08 eV higher than those that are used, and one element's may be many times that, which would shift the formation energies, but not the levels.", "Only the nearest neighbours are listed, so longer bonds may be left out. HSE06 often makes so wide a gap too narrow, by a few tenths of an eV or, in the widest, by over 2 eV, so levels may lie further from one edge or both than is given, and one just inside the true gap may be missed. The edges' error also passes into the formation energies of charged states, and of those with a shallow or localised carrier."], "on_the_method": {"known_error": "Twenty donors' levels were 0.15 eV from measured ones on average, but the seven deeper than 0.1 eV were 0.4 off and the worst 1.4; formation energies were 0.5 eV off for Schottky and Frenkel pairs, nearly all in halides, and a like calculation of neutral oxygen vacancies was 0.8 eV off."}}, "run_times": {"this_property": ["Our DFT code, r²SCAN single point (10 atoms, 81 k-points): 6 s on 4 vCPUs (AMD EPYC).", "Our DFT code, HSE06 single point with band energies (10 atoms, 81 k-points, bands at 2 k-points): 32 s on 16 vCPUs (AMD EPYC).", "Our DFT code, r²SCAN single point with band energies (10 atoms, 180 k-points, bands at 4 k-points): 7 s on 4 vCPUs (AMD EPYC).", "Our DFT code, r²SCAN DFPT Γ-point phonons, permittivity and Born charges with their ground state (10 atoms, 5×5×5 k-mesh, further k-points of its own for the field's response): 1.7 min on 4 vCPUs (Intel Xeon 6975P-C).", "pydefect, finite-size charge corrections, 15 runs: 2 to 4 s each on 4 vCPUs (AMD EPYC), summing to 39 s.", "Its runs, timed or not, include those on the perfect crystal, and any on an element, but not those behind its hull of competing phases."]}}